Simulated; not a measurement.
{"formula": "Cs2CdI3Cl", "space_group": "Immm", "property": "refractive index and optical absorption", "method": {"name": "r²SCAN with spin–orbit coupling, by independent particles, with the shift that would give HSE06's gap without the coupling, and without excitons, local fields or phonons", "program": "dft", "known_error": "In our tests it missed 15 measured gaps of compounds of Tl, Pb or Bi by 0.4 eV on average, mostly too low, and eight refractive indices were 4% too high."}, "notes": ["Each transition is smeared by 0.1 eV, which limits how well an onset is placed.", "The onsets share the error of HSE06's gap. In our tests on 31 oxides and halides of Zn, Cd, Ga, In, Ge, Sn or Sb, HSE06's gap was nearly always narrower than the measured one, by 0.55 eV on average.", "The remaining notes are on the crystal's structure and ground state.", "The gap of a halide in r²SCAN+rVV10 is typically 25 to 35% too narrow, by our tests.", "With spin–orbit coupling a gap in r²SCAN+rVV10 is usually too narrow, so it needn't be nearer the real one than the gap without."], "values": {"refractive_index_at_long_wavelengths": 1.89, "electronic_permittivity": 3.57, "refractive_index_at_589_nm": 1.97, "refractive_index_at_589_nm_by_polarisation": {"along a": 1.89, "along b": 2.0, "along c": 2.01}, "birefringence_at_long_wavelengths": 0.085, "birefringence_at_589_nm": 0.119, "abbe_number": 14, "onset_of_direct_absorption_at_1_per_μm_eV": 2.88, "onset_above_band_gap_eV": 0.24, "onset_of_direct_absorption_at_10_per_μm_eV": 4.01, "direct_absorption_at_589_nm_per_μm": 0, "efficiency_of_an_ideal_solar_cell_0.5_μm_thick_by_direct_absorption_percent": 5.5}, "structure": {"cell": {"a": 5.37, "b": 5.866, "c": 18.827}, "sites": [["Cs", "4i", 0, 0, 0.3607], ["Cd", "2a", 0, 0, 0], ["I", "2d", 0.5, 0, 0.5], ["I", "4i", 0, 0, 0.158], ["Cl", "2b", 0, 0.5, 0.5]], "relaxed_in": "r²SCAN+rVV10", "starting_structure": "a calculated one from the Alexandria database"}, "ground_state": {"method": "r²SCAN+rVV10", "program": "dft", "energy_above_hull_meV_per_atom": 30, "magnetic_order": "none"}, "notes_on_the_results": {"notes": ["Every transition is moved up by 0.51 eV, which without the coupling would make the least direct gap 3.10 eV, as in HSE06. The coupling narrows r²SCAN's least direct gap by 0.28 eV, to 2.30 eV, which the shift makes 2.82 eV. It narrows r²SCAN's band gap by 0.18 eV, and the same change turns the 2.83 eV in HSE06 into 2.65 eV.", "Some polarisation reaches 1 per μm at 2.85 eV, and at 3.06 eV all of them do, a spread of 0.20 eV. By axis, it is first reached at 3.06 eV along a, 2.88 eV along b and 2.85 eV along c.", "Up to 10 eV, the mean ε₂, smoothed by 0.1 eV, has peaks of 1.3 at 4.2 eV, 4.4 at 6.3 eV and 5.0 at 7.7 eV.", "Sunlight (AM1.5G) offers 4.5 mA/cm² above the band gap of 2.65 eV, of which a film 500 nm thick on a mirror, with no reflection at its front, absorbs 2.6 by direct transitions. With only the radiative loss of a perfect absorber with that gap, a film's efficiency would be 5.5%.", "Without the coupling, by the same functional and shift, absorption would reach 1 per μm at 3.14 eV, which is 0.31 eV above its band gap of 2.83 eV; the spread between polarisations would be 0.17 eV; the index at 589 nm would be 1.95; the Abbe number would be 16.1; a film's efficiency would be 2.8%."]}, "run_times": {"this_property": ["r²SCAN single point, 2 runs (7 atoms): 11 s (36 k-points) and 19 s (147 k-points) on 4 vCPUs (Intel Xeon).", "r²SCAN single point with band energies, 2 runs (7 atoms, 36 k-points): 17 s (bands at 36 k-points) and 24 s (bands at 63 k-points) on 4 vCPUs (Intel Xeon).", "HSE06 single point with band energies (7 atoms, 40 k-points, bands at 5 k-points): 27 s on 16 vCPUs (Intel Xeon).", "r²SCAN+SOC single point with band energies (7 atoms, 36 k-points, with a search for the band edges over many further k-points): 15 s on 16 vCPUs (Intel Xeon).", "r²SCAN+SOC single point with independent-particle optics (7 atoms, 128 k-points, 3,456-point k-mesh for the optics, 196 bands): 24 min on 16 vCPUs (Intel Xeon).", "r²SCAN single point with independent-particle optics (7 atoms, 128 k-points, 3,456-point k-mesh for the optics, 98 bands): 80 s on 16 vCPUs (Intel Xeon).", "r²SCAN single point with independent-particle optics (7 atoms, 64 k-points, 98 bands, k·p interpolation between the k-points): 68 s on 4 vCPUs (Intel Xeon).", "Together these used 7.2 vCPU-hours."]}}